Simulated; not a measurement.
{"material": "amorphous Si₀.₉Sc₀.₁O₁.₉₅ on Si", "family": "amorphous insulators on silicon, germanium and other cubic channels", "design": {"channel": "Si", "host": "Si", "guest": "Sc", "share": 0.1, "nitrogen": 0}, "what": "one periodic stack of amorphous Si₀.₉Sc₀.₁O₁.₉₅ and Si(001), with two interfaces", "formula": "Sc4O100Si127", "method": "A stack is periodic, with two abrupt interfaces on Si(001), and has no native oxide, interlayer, hydrogen or fixed charge. The insulator has just enough extra anions to take the electrons of the faces' cut bonds. The insulator was melted and quenched between the faces by the learned potential PET-MAD, with every mass set to 25 u, under restraints that keep the channel whole, its back bonds free of anions, the anions apart and the film unpolarised. Then r²SCAN relaxed it for up to about eight steps at one k-point, with the channel's inner planes held, and lined up the two sides by the potentials at their atoms. The insulator's edges are medians over 6 cells of the glass alone, which PET-MAD quenched and r²SCAN relaxed. They are from PBE0 with 1/ε∞ of exact exchange, in one snapshot of PET-MAD's zero-point and 300 K vibrations. The channel's edges are HSE06's at r²SCAN's lattice, with the valence edge raised as spin–orbit coupling raises r²SCAN's. The code is our DFT code, but for the channel's lattice and spin–orbit shift and the glass's ε∞, which are VASP's.", "check_against_measurements": {"summary": "This method failed its check, against internal photoemission from one group on 12 channels and photoemission from seven groups on silicon. Between channels, a change in the insulator's conduction edge over the channel's valence edge was 0.68 eV off (root mean square), where 0.5 was allowed and predicting no change gives 0.70. A change of insulator was 0.69 eV off for electrons, against 0.64, and 0.87 for holes, against 0.92. Without silica, both were about twice as far off as predicting no change. Against internal photoemission, the conduction edges of insulators other than silica lay 0.5 eV too low on silicon, on average, and 0.5 eV too high on germanium. Barriers for holes were 0.7 eV too high on average, and Al₂O₃'s and HfO₂'s on silicon 0.9 to 2.3 eV too high. Nine of the alloy channels weren't compared, SiGe among them. The channel's gap, which the barrier for electrons subtracts, is unchecked, as are the density, the permittivity and the bonds.", "properties": {}}, "caveats": ["The potential feels no long-range field, and it sets where the ions near the interface end up, and so the interface's dipole. Melting eight pairs again in r²SCAN moved their mean barriers by up to 0.7 eV, and the standard errors leave that out.", "A stack has a gap if r²SCAN gives it over 0.3 eV at its one k-point. The others are averaged in, and the mean is unsound if they are the majority.", "By our own rule, a cell is partly crystallised if its cations' strongest Bragg peak is over half a perfect crystal's. Glassy ones have 0.15 to 0.4 of it, and some lie between.", "The hybrid's gaps of these glasses can miss those of real films by about 2 eV either way. Silica's is 9.9 eV against a measured 8.9 (Afanas'ev and Stesmans, 2000)."], "against_photoemission": "This very pair wasn't compared. In the check's SiO₂ on Si, the insulator's conduction edge over the channel's valence edge is 0.11 eV below the median of 3 series of measurements (whose values span 0.2 eV), and the barrier for holes is 1.13 eV above the median of 5 series of measurements (whose values span 0.5 eV). This design may miss by another amount.", "this_stack": {"electron_barrier_ev": 2.821, "hole_barrier_ev": 5.189, "r2scan_gap_at_one_k_point_ev": 0.303}, "mean_of_all_stacks": {"electron_barrier_ev": 2.849, "hole_barrier_ev": 5.161, "percent_with_a_gap": 90.0}, "partly_crystallised": false, "strongest_bragg_peak_of_the_cations": 0.226, "mean_atom_of_the_channel_faces": {"bonds_to_insulator_anions": 2.062, "bonds_to_insulator_cations": 0.062, "bonds_along_the_face": 0.0, "share_with_under_four_bonds": 0.062}, "largest_force_left_ev_angstrom": 0.114, "quench_ps": 13.8, "structure_from_learned_potential": {"lattice_angstrom": [[10.88, 0.0, 0.0], [0.0, 10.88, 0.0], [0.0, 0.0, 32.191]], "sites_fractional": [["Si", 0.0032, 0.0295, 0.4267], ["Si", 0.2099, 0.2398, 0.429], ["Si", 0.0153, 0.5364, 0.419], ["Si", 0.2305, 0.7574, 0.4226], ["Si", 0.4642, 0.9575, 0.4199], ["Si", 0.7335, 0.2704, 0.4122], ["Si", 0.5191, 0.5223, 0.4128], ["Si", 0.7342, 0.7147, 0.4219], ["Si", 0.116, 0.3772, 0.3824], ["Si", 0.3667, 0.1289, 0.3869], ["Si", 0.1097, 0.885, 0.3814], ["Si", 0.3621, 0.6302, 0.3807], ["Si", 0.6189, 0.3872, 0.3689], ["Si", 0.8675, 0.1305, 0.3819], ["Si", 0.6264, 0.8689, 0.3827], ["Si", 0.8734, 0.6283, 0.3752], ["Si", 0.9967, 0.2513, 0.3386], ["Si", 0.2469, 0.0043, 0.3401], ["Si", 0.9995, 0.756, 0.3367], ["Si", 0.2476, 0.496, 0.339], ["Si", 0.4904, 0.2419, 0.3382], ["Si", 0.7468, 0.9977, 0.3397], ["Si", 0.4985, 0.7476, 0.3386], ["Si", 0.7563, 0.5043, 0.3331], ["Si", 0.125, 0.125, 0.2957], ["Si", 0.375, 0.375, 0.2957], ["Si", 0.125, 0.625, 0.2957], ["Si", 0.375, 0.875, 0.2957], ["Si", 0.625, 0.125, 0.2957], ["Si", 0.875, 0.375, 0.2957], ["Si", 0.625, 0.625, 0.2957], ["Si", 0.875, 0.875, 0.2957], ["Si", 0.0, 0.0, 0.2535], ["Si", 0.25, 0.25, 0.2535], ["Si", 0.0, 0.5, 0.2535], ["Si", 0.25, 0.75, 0.2535], ["Si", 0.5, 0.0, 0.2535], ["Si", 0.75, 0.25, 0.2535], ["Si", 0.5, 0.5, 0.2535], ["Si", 0.75, 0.75, 0.2535], ["Si", 0.125, 0.375, 0.2112], ["Si", 0.375, 0.125, 0.2112], ["Si", 0.125, 0.875, 0.2112], ["Si", 0.375, 0.625, 0.2112], ["Si", 0.625, 0.375, 0.2112], ["Si", 0.875, 0.125, 0.2112], ["Si", 0.625, 0.875, 0.2112], ["Si", 0.875, 0.625, 0.2112], ["Si", 0.0, 0.25, 0.169], ["Si", 0.25, 0.0, 0.169], ["Si", 0.0, 0.75, 0.169], ["Si", 0.25, 0.5, 0.169], ["Si", 0.5, 0.25, 0.169], ["Si", 0.75, 0.0, 0.169], ["Si", 0.5, 0.75, 0.169], ["Si", 0.75, 0.5, 0.169], ["Si", 0.125, 0.125, 0.1267], ["Si", 0.375, 0.375, 0.1267], ["Si", 0.125, 0.625, 0.1267], ["Si", 0.375, 0.875, 0.1267], ["Si", 0.625, 0.125, 0.1267], ["Si", 0.875, 0.375, 0.1267], ["Si", 0.625, 0.625, 0.1267], ["Si", 0.875, 0.875, 0.1267], ["Si", 0.0107, 0.9933, 0.0825], ["Si", 0.2533, 0.2467, 0.0844], ["Si", 0.9963, 0.5043, 0.0842], ["Si", 0.2563, 0.7462, 0.0819], ["Si", 0.5036, 0.0049, 0.084], ["Si", 0.7616, 0.2362, 0.0858], ["Si", 0.5056, 0.4966, 0.0833], ["Si", 0.7539, 0.7455, 0.0816], ["Si", 0.124, 0.3742, 0.0459], ["Si", 0.3845, 0.1328, 0.04], ["Si", 0.1404, 0.8747, 0.0366], ["Si", 0.3905, 0.627, 0.0381], ["Si", 0.6373, 0.3606, 0.0467], ["Si", 0.887, 0.1174, 0.0402], ["Si", 0.6361, 0.8874, 0.0422], ["Si", 0.8835, 0.6246, 0.0351], ["Si", 0.9934, 0.263, 0.0], ["Si", 0.2925, 0.9858, 0.9968], ["Si", 0.0084, 0.766, 0.9901], ["Si", 0.2346, 0.5118, 0.0054], ["Si", 0.5106, 0.263, 0.9974], ["Si", 0.7916, 0.9711, 0.9955], ["Si", 0.499, 0.7861, 0.9994], ["Si", 0.7766, 0.4554, 0.0027], ["O", 0.6693, 0.9948, 0.6039], ["Si", 0.4681, 0.4821, 0.5443], ["Si", 0.4013, 0.5362, 0.6284], ["Si", 0.3587, 0.9172, 0.7614], ["O", 0.1455, 0.7435, 0.7745], ["O", 0.9725, 0.5191, 0.9352], ["O", 0.5762, 0.7916, 0.8832], ["O", 0.6239, 0.963, 0.8265], ["Si", 0.6629, 0.5736, 0.6533], ["Si", 0.2475, 0.3609, 0.5205], ["O", 0.9346, 0.5134, 0.4624], ["O", 0.5732, 0.3953, 0.5237], ["O", 0.4366, 0.4404, 0.5919], ["O", 0.969, 0.1148, 0.5462], ["O", 0.1339, 0.6223, 0.9859], ["Si", 0.2759, 0.7679, 0.593], ["O", 0.6489, 0.6326, 0.6967], ["O", 0.6621, 0.7818, 0.5745], ["O", 0.0298, 0.7789, 0.9369], ["O", 0.8368, 0.2683, 0.6446], ["O", 0.0418, 0.2832, 0.5989], ["O", 0.5644, 0.1829, 0.9589], ["O", 0.3026, 0.2572, 0.5514], ["O", 0.1434, 0.2289, 0.7594], ["O", 0.8689, 0.8498, 0.6163], ["O", 0.7662, 0.6059, 0.6185], ["Si", 0.1189, 0.5412, 0.9418], ["O", 0.9528, 0.2167, 0.8632], ["O", 0.5934, 0.7441, 0.9628], ["Sc", 0.4831, 0.9348, 0.8625], ["O", 0.2643, 0.0303, 0.7592], ["O", 0.5188, 0.5703, 0.9155], ["Si", 0.0033, 0.075, 0.8571], ["O", 0.2905, 0.6282, 0.828], ["Si", 0.8262, 0.5293, 0.5798], ["O", 0.1827, 0.6321, 0.6977], ["Si", 0.1742, 0.7593, 0.7248], ["O", 0.5804, 0.3447, 0.9037], ["O", 0.2262, 0.7363, 0.5474], ["O", 0.8944, 0.8641, 0.9948], ["O", 0.7348, 0.4751, 0.7626], ["O", 0.1798, 0.8451, 0.6188], ["O", 0.8309, 0.4245, 0.881], ["O", 0.6898, 0.2804, 0.4606], ["O", 0.1362, 0.4259, 0.5452], ["O", 0.566, 0.0308, 0.9039], ["Si", 0.7153, 0.3249, 0.6225], ["Si", 0.8716, 0.5572, 0.8986], ["O", 0.3562, 0.4811, 0.6719], ["O", 0.9538, 0.6513, 0.8698], ["O", 0.8087, 0.5813, 0.5328], ["Si", 0.3327, 0.2593, 0.8609], ["O", 0.5008, 0.9535, 0.757], ["O", 0.1024, 0.0586, 0.8945], ["O", 0.7644, 0.3945, 0.5811], ["O", 0.442, 0.5214, 0.7762], ["Sc", 0.6056, 0.5959, 0.7571], ["O", 0.1797, 0.0835, 0.5867], ["Si", 0.1284, 0.7803, 0.5134], ["O", 0.9743, 0.0742, 0.6298], ["O", 0.0728, 0.0592, 0.8124], ["O", 0.6173, 0.2255, 0.6079], ["O", 0.6898, 0.4793, 0.9622], ["Si", 0.5758, 0.1893, 0.9064], ["Si", 0.9433, 0.9867, 0.5208], ["O", 0.4872, 0.421, 0.4484], ["Si", 0.8909, 0.6255, 0.4935], ["Si", 0.7616, 0.8896, 0.5856], ["Si", 0.3119, 0.1161, 0.5669], ["Si", 0.1642, 0.1506, 0.9277], ["Sc", 0.7403, 0.9771, 0.889], ["O", 0.8107, 0.7243, 0.4659], ["O", 0.2412, 0.2523, 0.9011], ["O", 0.9696, 0.5215, 0.5899], ["Sc", 0.0257, 0.8812, 0.6464], ["O", 0.9361, 0.115, 0.7095], ["O", 0.2528, 0.0617, 0.955], ["O", 0.6459, 0.425, 0.6518], ["O", 0.2039, 0.7966, 0.4715], ["O", 0.8786, 0.3529, 0.9874], ["O", 0.0148, 0.686, 0.5105], ["Si", 0.7902, 0.0993, 0.7285], ["O", 0.6239, 0.6153, 0.4312], ["O", 0.3379, 0.8588, 0.81], ["O", 0.4573, 0.186, 0.8721], ["O", 0.5081, 0.6251, 0.5454], ["O", 0.3471, 0.0403, 0.5245], ["O", 0.4636, 0.3927, 0.9739], ["Si", 0.8741, 0.1364, 0.6637], ["Si", 0.2039, 0.4966, 0.6792], ["Si", 0.2243, 0.7547, 0.8173], ["O", 0.7698, 0.9996, 0.9478], ["O", 0.3919, 0.88, 0.9809], ["O", 0.7606, 0.2381, 0.7423], ["Si", 0.5568, 0.328, 0.4794], ["O", 0.2196, 0.4425, 0.9584], ["O", 0.1244, 0.6344, 0.4251], ["Si", 0.3265, 0.4974, 0.806], ["O", 0.7245, 0.1833, 0.8862], ["O", 0.2814, 0.172, 0.8241], ["O", 0.1972, 0.4552, 0.7826], ["O", 0.4673, 0.2103, 0.4809], ["Si", 0.573, 0.0976, 0.5888], ["O", 0.1315, 0.4004, 0.7072], ["O", 0.3032, 0.6351, 0.6134], ["O", 0.7759, 0.298, 0.8168], ["O", 0.1583, 0.4648, 0.6319], ["O", 0.7442, 0.0751, 0.6792], ["O", 0.0633, 0.2155, 0.9578], ["O", 0.1696, 0.6156, 0.9026], ["O", 0.516, 0.9811, 0.4673], ["O", 0.9304, 0.0026, 0.4706], ["Si", 0.4782, 0.0761, 0.503], ["O", 0.07, 0.8391, 0.7023], ["Si", 0.0799, 0.4248, 0.5921], ["O", 0.5314, 0.6291, 0.6265], ["Si", 0.104, 0.3698, 0.7561], ["O", 0.3487, 0.3968, 0.8432], ["Si", 0.6113, 0.6878, 0.9165], ["O", 0.2188, 0.3064, 0.4748], ["O", 0.0666, 0.9083, 0.5286], ["O", 0.7448, 0.9884, 0.7568], ["Si", 0.5317, 0.7238, 0.5821], ["O", 0.8194, 0.9284, 0.5402], ["O", 0.9583, 0.38, 0.766], ["O", 0.3139, 0.8196, 0.726], ["O", 0.1402, 0.8042, 0.8559], ["O", 0.8956, 0.9771, 0.8597], ["Si", 0.8093, 0.3533, 0.7716], ["Si", 0.8194, 0.2838, 0.8638], ["O", 0.1127, 0.1273, 0.4368], ["Si", 0.6329, 0.9103, 0.779], ["O", 0.7542, 0.6452, 0.9088], ["Si", 0.0695, 0.7237, 0.8913], ["O", 0.4196, 0.8194, 0.5876], ["O", 0.6427, 0.7649, 0.7761], ["O", 0.4252, 0.0916, 0.5988], ["O", 0.3575, 0.8568, 0.4205], ["Si", 0.5605, 0.445, 0.9388], ["O", 0.3484, 0.4689, 0.5154], ["Si", 0.1884, 0.122, 0.7894], ["Si", 0.0427, 0.1409, 0.5889], ["O", 0.5828, 0.0917, 0.5381]]}, "structure_after_r2scan": {"lattice_angstrom": [[10.88, 0.0, 0.0], [0.0, 10.88, 0.0], [0.0, 0.0, 32.191]], "sites_fractional": [["Si", 0.0075, 0.0302, 0.4273], ["Si", 0.2111, 0.2397, 0.4294], ["Si", 0.016, 0.5379, 0.4207], ["Si", 0.2306, 0.7572, 0.4239], ["Si", 0.4636, 0.9569, 0.4209], ["Si", 0.7329, 0.2685, 0.4118], ["Si", 0.5196, 0.5218, 0.4134], ["Si", 0.7315, 0.7151, 0.4225], ["Si", 0.1157, 0.3778, 0.3837], ["Si", 0.3666, 0.129, 0.3879], ["Si", 0.1109, 0.8845, 0.3824], ["Si", 0.3614, 0.6295, 0.3821], ["Si", 0.6195, 0.3887, 0.369], ["Si", 0.8701, 0.1292, 0.3824], ["Si", 0.6254, 0.8697, 0.3834], ["Si", 0.8743, 0.6303, 0.3768], ["Si", 0.9981, 0.2526, 0.3388], ["Si", 0.2467, 0.0041, 0.3404], ["Si", 0.0, 0.7569, 0.3371], ["Si", 0.2477, 0.4963, 0.3393], ["Si", 0.4906, 0.2409, 0.3383], ["Si", 0.7459, 0.997, 0.3396], ["Si", 0.4982, 0.7464, 0.3391], ["Si", 0.759, 0.5061, 0.3335], ["Si", 0.125, 0.125, 0.2957], ["Si", 0.375, 0.375, 0.2957], ["Si", 0.125, 0.625, 0.2957], ["Si", 0.375, 0.875, 0.2957], ["Si", 0.625, 0.125, 0.2957], ["Si", 0.875, 0.375, 0.2957], ["Si", 0.625, 0.625, 0.2957], ["Si", 0.875, 0.875, 0.2957], ["Si", 0.0, 0.0, 0.2535], ["Si", 0.25, 0.25, 0.2535], ["Si", 0.0, 0.5, 0.2535], ["Si", 0.25, 0.75, 0.2535], ["Si", 0.5, 0.0, 0.2535], ["Si", 0.75, 0.25, 0.2535], ["Si", 0.5, 0.5, 0.2535], ["Si", 0.75, 0.75, 0.2535], ["Si", 0.125, 0.375, 0.2112], ["Si", 0.375, 0.125, 0.2112], ["Si", 0.125, 0.875, 0.2112], ["Si", 0.375, 0.625, 0.2112], ["Si", 0.625, 0.375, 0.2112], ["Si", 0.875, 0.125, 0.2112], ["Si", 0.625, 0.875, 0.2112], ["Si", 0.875, 0.625, 0.2112], ["Si", 0.0, 0.25, 0.169], ["Si", 0.25, 0.0, 0.169], ["Si", 0.0, 0.75, 0.169], ["Si", 0.25, 0.5, 0.169], ["Si", 0.5, 0.25, 0.169], ["Si", 0.75, 0.0, 0.169], ["Si", 0.5, 0.75, 0.169], ["Si", 0.75, 0.5, 0.169], ["Si", 0.125, 0.125, 0.1267], ["Si", 0.375, 0.375, 0.1267], ["Si", 0.125, 0.625, 0.1267], ["Si", 0.375, 0.875, 0.1267], ["Si", 0.625, 0.125, 0.1267], ["Si", 0.875, 0.375, 0.1267], ["Si", 0.625, 0.625, 0.1267], ["Si", 0.875, 0.875, 0.1267], ["Si", 0.0096, 0.9928, 0.0832], ["Si", 0.2523, 0.2464, 0.0853], ["Si", 0.9951, 0.5043, 0.0844], ["Si", 0.2545, 0.7463, 0.0826], ["Si", 0.5015, 0.0066, 0.0848], ["Si", 0.7603, 0.2373, 0.0867], ["Si", 0.504, 0.4968, 0.0841], ["Si", 0.7535, 0.745, 0.0824], ["Si", 0.1218, 0.371, 0.0472], ["Si", 0.3806, 0.1333, 0.0405], ["Si", 0.1364, 0.8725, 0.0374], ["Si", 0.3867, 0.6244, 0.0392], ["Si", 0.6339, 0.3607, 0.0481], ["Si", 0.8835, 0.1165, 0.0419], ["Si", 0.6327, 0.8863, 0.0446], ["Si", 0.8784, 0.6224, 0.0352], ["Si", 0.9902, 0.2608, 0.0026], ["Si", 0.2882, 0.9833, 0.9989], ["Si", 1.0, 0.7654, 0.9922], ["Si", 0.2299, 0.5097, 0.0072], ["Si", 0.5064, 0.2654, 0.9992], ["Si", 0.7844, 0.9713, 0.9988], ["Si", 0.4954, 0.7837, 0.003], ["Si", 0.7722, 0.4529, 0.0038], ["O", 0.6758, 0.999, 0.6042], ["Si", 0.4766, 0.4761, 0.5454], ["Si", 0.4064, 0.5333, 0.6287], ["Si", 0.3458, 0.9149, 0.7639], ["O", 0.1375, 0.7385, 0.7752], ["O", 0.968, 0.5129, 0.9368], ["O", 0.5833, 0.801, 0.8884], ["O", 0.613, 0.9641, 0.8285], ["Si", 0.6659, 0.5742, 0.6551], ["Si", 0.2509, 0.3616, 0.5211], ["O", 0.933, 0.5152, 0.4642], ["O", 0.5781, 0.3867, 0.5245], ["O", 0.4463, 0.436, 0.5935], ["O", 0.9722, 0.1145, 0.5479], ["O", 0.1268, 0.6184, 0.9883], ["Si", 0.2811, 0.7632, 0.5923], ["O", 0.6479, 0.6312, 0.6988], ["O", 0.6673, 0.7824, 0.5773], ["O", 0.0196, 0.7764, 0.9389], ["O", 0.8379, 0.2689, 0.6469], ["O", 0.0393, 0.2865, 0.5997], ["O", 0.5581, 0.1863, 0.9601], ["O", 0.3032, 0.2583, 0.5531], ["O", 0.1276, 0.2251, 0.7624], ["O", 0.8736, 0.8536, 0.6175], ["O", 0.7718, 0.6077, 0.6215], ["Si", 0.1138, 0.5386, 0.9439], ["O", 0.9435, 0.2119, 0.8685], ["O", 0.5915, 0.7402, 0.967], ["Sc", 0.474, 0.9393, 0.8651], ["O", 0.2451, 0.0226, 0.7616], ["O", 0.517, 0.5739, 0.9172], ["Si", 0.991, 0.0698, 0.861], ["O", 0.2778, 0.6227, 0.8302], ["Si", 0.8313, 0.5342, 0.5816], ["O", 0.184, 0.6241, 0.6999], ["Si", 0.1709, 0.7528, 0.7256], ["O", 0.5621, 0.3454, 0.9042], ["O", 0.2256, 0.7304, 0.5478], ["O", 0.8871, 0.8641, 0.9976], ["O", 0.7238, 0.4748, 0.7667], ["O", 0.19, 0.8424, 0.6198], ["O", 0.8197, 0.4221, 0.883], ["O", 0.6881, 0.2739, 0.4601], ["O", 0.139, 0.427, 0.5458], ["O", 0.5564, 0.0313, 0.9068], ["Si", 0.7188, 0.3269, 0.6236], ["Si", 0.8658, 0.5526, 0.9009], ["O", 0.3607, 0.4797, 0.6725], ["O", 0.9474, 0.645, 0.8715], ["O", 0.8114, 0.5866, 0.5352], ["Si", 0.3223, 0.2533, 0.8618], ["O", 0.4857, 0.9594, 0.7603], ["O", 0.0934, 0.0519, 0.8973], ["O", 0.7703, 0.399, 0.5833], ["O", 0.4328, 0.5221, 0.7781], ["Sc", 0.5961, 0.5965, 0.7586], ["O", 0.1829, 0.0881, 0.5906], ["Si", 0.1284, 0.7814, 0.5144], ["O", 0.9759, 0.0769, 0.6317], ["O", 0.0567, 0.0562, 0.8155], ["O", 0.6222, 0.2278, 0.608], ["O", 0.6864, 0.4706, 0.9624], ["Si", 0.5658, 0.1904, 0.9075], ["Si", 0.9491, 0.9862, 0.5219], ["O", 0.4881, 0.4223, 0.4501], ["Si", 0.889, 0.6292, 0.4942], ["Si", 0.7663, 0.8918, 0.5862], ["Si", 0.3145, 0.1177, 0.5689], ["Si", 0.1578, 0.1446, 0.9297], ["Sc", 0.7275, 0.9678, 0.8932], ["O", 0.8062, 0.7264, 0.4673], ["O", 0.234, 0.2463, 0.9028], ["O", 0.975, 0.5268, 0.5921], ["Sc", 0.0336, 0.8812, 0.6455], ["O", 0.9276, 0.1105, 0.7116], ["O", 0.2486, 0.0553, 0.9562], ["O", 0.6506, 0.4255, 0.6539], ["O", 0.2005, 0.8034, 0.4724], ["O", 0.8756, 0.3507, 0.9898], ["O", 0.0114, 0.6917, 0.5117], ["Si", 0.7798, 0.1006, 0.7288], ["O", 0.6228, 0.6148, 0.4333], ["O", 0.3263, 0.8542, 0.812], ["O", 0.4475, 0.1794, 0.8726], ["O", 0.5224, 0.6176, 0.5471], ["O", 0.3479, 0.0396, 0.527], ["O", 0.459, 0.3966, 0.9765], ["Si", 0.8721, 0.1348, 0.6648], ["Si", 0.2083, 0.491, 0.6797], ["Si", 0.2128, 0.7496, 0.8187], ["O", 0.7587, 0.9999, 0.9512], ["O", 0.3892, 0.8776, 0.9841], ["O", 0.7526, 0.24, 0.7428], ["Si", 0.5568, 0.3246, 0.4793], ["O", 0.2158, 0.4407, 0.96], ["O", 0.1273, 0.6317, 0.4299], ["Si", 0.3162, 0.4937, 0.8072], ["O", 0.7123, 0.1848, 0.8872], ["O", 0.2679, 0.1643, 0.826], ["O", 0.1879, 0.4514, 0.7837], ["O", 0.4644, 0.2095, 0.4822], ["Si", 0.5767, 0.0997, 0.5891], ["O", 0.1381, 0.3922, 0.7077], ["O", 0.3079, 0.6308, 0.6133], ["O", 0.781, 0.2944, 0.8173], ["O", 0.1626, 0.4608, 0.6326], ["O", 0.7382, 0.0777, 0.6793], ["O", 0.0601, 0.21, 0.9608], ["O", 0.1636, 0.617, 0.9055], ["O", 0.5162, 0.9802, 0.4686], ["O", 0.9381, 0.9993, 0.4719], ["Si", 0.4771, 0.0751, 0.5038], ["O", 0.0691, 0.8317, 0.7014], ["Si", 0.0826, 0.4264, 0.5924], ["O", 0.5354, 0.628, 0.6279], ["Si", 0.0972, 0.3673, 0.7558], ["O", 0.3382, 0.3906, 0.8437], ["Si", 0.6112, 0.6898, 0.9201], ["O", 0.2223, 0.3087, 0.4754], ["O", 0.0714, 0.9086, 0.5328], ["O", 0.7293, 0.9924, 0.7576], ["Si", 0.5382, 0.7203, 0.5826], ["O", 0.8244, 0.9281, 0.541], ["O", 0.9505, 0.3848, 0.7633], ["O", 0.309, 0.8155, 0.7283], ["O", 0.1291, 0.8004, 0.8572], ["O", 0.8843, 0.9713, 0.8644], ["Si", 0.8036, 0.3538, 0.772], ["Si", 0.8116, 0.2811, 0.8656], ["O", 0.1162, 0.1268, 0.4401], ["Si", 0.6192, 0.9141, 0.7807], ["O", 0.7534, 0.6446, 0.9133], ["Si", 0.0603, 0.7209, 0.8933], ["O", 0.4244, 0.814, 0.5868], ["O", 0.6271, 0.7683, 0.7775], ["O", 0.4293, 0.0941, 0.6006], ["O", 0.3599, 0.854, 0.4239], ["Si", 0.5535, 0.4456, 0.9399], ["O", 0.3534, 0.4687, 0.5183], ["Si", 0.1718, 0.1167, 0.7918], ["Si", 0.0446, 0.1438, 0.5904], ["O", 0.5829, 0.0915, 0.5387]]}, "definitions": "The barrier for holes is the channel's valence edge less the insulator's, and that for electrons is the insulator's conduction edge less the channel's. By our own rule, the glass's valence edge passes over one filled level for every 20 anions, which in oxides usually puts it 0.2 to 0.7 eV under the highest, and with nitrogen can put it further. Its conduction edge passes over up to as many empty levels that are spread over fewer than ten atoms.", "run_times": ["r²SCAN and HSE06 on the channel's crystal in our DFT code (8 atoms): 26 s on 16 vCPUs (Intel Xeon).", "melt, quench and vibrations of the glass with PET-MAD, 6 runs (115 atoms): 929 to 3,135 s each on 4 vCPUs (AMD EPYC, Intel Xeon).", "r²SCAN relaxation of the glass in our DFT code, 6 runs (115 atoms): 183 to 496 s each on 16 vCPUs (AMD EPYC, Intel Xeon).", "levels of the glass in our DFT code, once with HSE06 and twice with dielectric-dependent PBE0, 6 runs (115 atoms): 244 to 432 s each on 16 vCPUs (AMD EPYC, Intel Xeon).", "melt and quench of the insulator on the channel with PET-MAD, 10 runs (231 atoms): 555 to 1,466 s each on 16 vCPUs (AMD EPYC, Intel Xeon).", "r²SCAN relaxation of the stack in our DFT code, 10 runs (231 atoms): 99 to 175 s each on 16 vCPUs (AMD EPYC, Intel Xeon)."]}